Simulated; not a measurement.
{"formula": "KNa2Ni2O4", "space_group": "P2_1/c", "property": "orbital make-up of the electronic states", "method": {"name": "r²SCAN+U (U = 2.4 eV on Ni), with Löwdin's projections of the states", "program": "our DFT code", "known_error": "In our tests on eleven compounds of Cr to Ni, VASP's U, which acts on other orbitals than our DFT code's, gave the d states 1 to 9 points more of the valence edge, in one made the lowest empty state another band's, and moved the d states' centre up by up to 0.4 eV and the anion's p down by up to 0.6 in the five where those were compared, while another choice of orbitals often changes a share by 10 to 60% of itself."}, "notes": ["Our DFT code projects the states on free atoms' orbitals, made orthogonal by Löwdin's method, and our own script averages over energy, so counts and shares are approximate.", "A shell's centre is the mean energy of the middle 80% of its filled states, over all its element's atoms, and its marks are the means around their 10% and 90% points. Its count includes its share of the bonds, so a formally empty shell has one too.", "What a shell has below the lowest energy that is counted, as in the 2s bands of N, O and F, is left out, so its count can be short.", "Energies are from the valence-band top, and states are counted down to −12 eV, or −17 for K 3p. A shell may have gaps between its marks, so its centre is a mean and needn't be a level. Weight in a distant band can pull a mark far out, and the centre too.", "The U lowers the filled states of the shell that it acts on and raises the empty ones, so these figures depend on its size.", "The shares of the highest filled and the lowest empty state are means over any states that are degenerate with them. Those within 0.3 eV can differ, since a flatter band nearby can outweigh that state.", "The rest of the states lies in shells that aren't named, such as most elements' outer s, or in no orbital, as between the atoms. Most metals' empty p shells aren't projected on, so their neighbours' counts and shares take in part of that weight.", "The remaining notes are on the crystal's structure and ground state.", "In our tests on oxides, the gap in r²SCAN with a U missed measured ones by 0.5 eV on average, and was about as often too wide as too narrow.", "r²SCAN+U can choose the wrong magnetic order, or give one to a crystal that really has none."], "caution": "The crystal's structure or ground state is in some doubt; see the notes after the results.", "structure": {"cell": {"a": 5.7, "b": 10.695, "c": 9.013, "beta": 114.81}, "sites": [["K", "4e", 0.1737, 0.1105, 0.4574], ["Na", "4e", 0.1127, 0.7007, 0.3753], ["Na", "4e", 0.1144, 0.0792, 0.8946], ["Ni", "4e", 0.4573, 0.5833, 0.6976], ["Ni", "4e", 0.4934, 0.6658, 0.2391], ["O", "4e", 0.2247, 0.7169, 0.6589], ["O", "4e", 0.2364, 0.0509, 0.1786], ["O", "4e", 0.2947, 0.5417, 0.2516], ["O", "4e", 0.3048, 0.2108, 0.7716]], "relaxed_in": "r²SCAN+U (U = 2.4 eV on Ni)", "starting_structure": "a calculated one from the Materials Project"}, "values": {"filled_shells": {"K 3p": {"electrons_per_atom": 5.9, "centre_eV": -13.38, "lower_mark_eV": -13.6, "upper_mark_eV": -13.3}, "Ni 3d": {"electrons_per_atom": 8.3, "centre_eV": -2.59, "lower_mark_eV": -5.5, "upper_mark_eV": -0.4}, "O 2p": {"electrons_per_atom": 5.1, "centre_eV": -3.02, "lower_mark_eV": -5.3, "upper_mark_eV": -0.9}}, "shares_within_0.3_eV_of_the_valence_band_top_percent": {"Ni 3d": 56, "O 2p": 42, "the rest": 2}, "shares_within_0.3_eV_of_the_conduction_band_bottom_percent": {"Ni 3d": 70, "O 2p": 28, "the rest": 2}, "shares_of_the_highest_filled_state_percent": {"Ni 3d": 54, "O 2p": 45, "the rest": 2}, "shares_of_the_lowest_empty_state_percent": {"Ni 3d": 73, "O 2p": 24, "the rest": 3}, "other_spins_edge_below_the_valence_band_top_eV": 0.07, "other_spins_edge_above_the_conduction_band_bottom_eV": 0.34, "top_and_bottom_have_opposite_spins": false}, "ground_state": {"method": "r²SCAN+U", "program": "our DFT code", "energy_above_hull_meV_per_atom": 12, "magnetic_order": "ferromagnetic", "kind_of_order_is_decided_in_this_method": false}, "notes_on_the_results": {"notes": ["The highest energy at which K 3p holds most of the states is −13.22 eV, and the next band begins 6.90 eV above that.", "The remaining notes are on the crystal's structure and ground state.", "The magnetic order is undecided, since the lowest states are too close to rank with confidence.", "The electrons with a U may settle in several states, and this is the lowest that a search found in this cell."]}, "run_times": {"this_property": ["Our DFT code, r²SCAN+U single point with density of states (36 atoms, 45 k-points, 420-point k-mesh for the density of states, spin-polarised): 8.2 min on 16 vCPUs (Intel Xeon)."]}}